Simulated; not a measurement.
{"film": "amorphous Ga–Zn oxide (Ga:Zn = 2:1)", "defect": "an oxygen vacancy", "method": "Plane-wave PAW DFT in VASP 6.6.1, with the potentials In_d, Ga_d_GW, Zn, O and H, at 450 eV, in a periodic amorphous cell of about 72 metal atoms, made self-consistent at the one k-point (¼, ¼, ¼). Each run begins with a rough one in PBEsol, which in a charged cell gives a BRMIX warning, as it starts from neutral atoms. Every run is a single point at a structure that r²SCAN relaxed in our DFT code, in a cell that a learned potential had quenched. A defect's structure is a minimum from a search about one site. It needn't be the lowest there, nor its charge the stable one. The cell has one defect for about 100 O, and a uniform background cancels any charge. Its O are matched to the perfect film's by the least movement, which also names any vacant site, and a distance from the defect is from the nearest of that site and its H. r²SCAN and LAK are meta-GGAs, and HSE06 is a screened hybrid. A quadrupole coupling, as NMR sees it, is C_Q = eQV_zz/h, where V_zz is the largest principal value in size of the electric field gradient at the nucleus, with the atoms at rest and no spin. η is that tensor's asymmetry, from 0 to 1, and near 1 the sign of C_Q means little. Q is 2.85783 for ²H, −25.58 for ¹⁷O, 772 for ¹¹⁵In, 107 for ⁷¹Ga and 122 for ⁶⁷Zn, in mb (Pyykkö, Mol. Phys. 116, 1328, 2018), the last good to 8%. The cores are frozen, so their polarisation is left out. The atoms described are any H, any hydroxyl's O, the nearest metal to any H on metal and, where electrons are trapped, the nearby metal or pair of metals whose spheres gain most s electrons in r²SCAN. Beside an H, those must also match the metals that hold the electrons in our DFT code. If that leaves no O or no metal, the most changed one is added, which is that within 4 Å whose 1s level the defect moves most, up or down. In, Ga and Zn count as bonded to O within 2.65, 2.35 and 2.5 Å, and to H within 2.45, 2.2 and 2.25, and H to O within 1.3.", "film's_making": "The film is modelled by 8 cubic, periodic and stoichiometric cells of 168 atoms, with no surface and no hydrogen of their own. A learned potential cooled each from a melt, at 10 K/ps from 1,900 to 700 K, at no pressure. r²SCAN relaxed the cells to zero pressure, though a cube keeps a shear stress of about 1 GPa, and aged them: it put a vacancy (neutral, and +2) or a proton at each O, or a hydride beside each metal atom, relaxed, undid that and relaxed again, and kept any form that was over 0.04 eV lower with no O–O or metal–metal bond. A wider search can still find lower ones. A sputtered or ALD film isn't made so, and its structure may differ.", "known_errors": "Against PySCF's r²SCAN with all electrons in 11 small molecules, the gradients at In, Ga and Zn were on average 10 to 12% too small with the usual potentials, and 2 to 4% with semicore ones, which free the next s and p shells. With either they were about 4% too small at O, and 3% too large at H. In four cells of amorphous InGaZnO₄, semicore potentials raised In's by 10%, Ga's by 9% and Zn's by 4%. No value here is corrected for that. In five defects' cells with the usual potentials, a cutoff of 600 eV or four k-points moved an element's in r²SCAN by under 1% on average. No larger cell was tried, and no second code has repeated a film.", "lab_check": "Against seven measured couplings of Zn, Ga and O in crystalline oxides and hydroxides, r²SCAN's median miss was 20%, which misses our bar of 15%, LAK's 20% and HSE06's 18%. r²SCAN's were 20 to 26% too small at three Ga, 43% at the one Zn, and up to 17% too large at three O. With semicore potentials, which we tried afterwards, its median miss was 18%. We found none at In or H, or in a film.", "series": "Quadrupole couplings: oxygen vacancies in amorphous Ga–Zn oxide (Ga:Zn = 2:1)", "cell": {"name": "cell 1, site 127", "atoms_with_no_defect": "Ga48 Zn24 O96", "side_Å": 12.83, "film's_density_g/cm³": 5.08}, "charge": "+2", "metals_about_the_vacant_site_in_the_perfect_film": "Ga2Zn", "atoms_within_4_Å_of_the_defect_or_described_below,_by_their_numbers_in_this_cell,_xyz_in_Å": "the vacant site: 0.00 0.00 0.00; O 73: -0.44 1.19 1.11; Ga 7: 1.09 1.50 0.12; O 125: 1.78 0.13 -0.81; Ga 28: -1.35 -0.40 1.46; Zn 66: 0.79 -1.46 -1.20; O 88: -0.84 -2.07 0.86; O 150: -1.36 -1.77 -1.70; O 81: 0.32 2.80 -1.05; O 163: -3.04 -0.18 0.68; Zn 63: -1.19 1.90 -2.23; O 157: -2.64 0.95 -1.52; O 80: 1.44 -1.72 2.36; Ga 8: -2.96 -0.87 -1.14; O 137: 2.02 -2.69 -0.42; O 161: -1.21 0.02 3.21; O 130: 2.25 2.37 1.24; Ga 33: -0.73 1.88 3.01; Ga 38: 0.18 -3.08 2.07; Ga 14: 2.74 -2.25 1.18; Ga 29: -1.86 -3.25 -0.35; O 110: 0.93 -1.95 -3.10; Zn 59: 3.72 -0.18 -0.72; O 108: 0.23 1.78 -3.48; Ga 43: -3.53 1.74 -0.02", "about_this_form": ["The film doesn't go back once this defect is undone, so its changes include a lasting rearrangement."], "nuclei": [{"nucleus": "¹⁷O of atom 161", "is": "the most changed O within 4 Å", "neighbours_(and_how_many_O_each_metal_has)": "Ga at 1.81 Å (4 O), Zn at 1.93 Å (4 O), Ga at 1.93 Å (5 O)", "from_the_defect_Å": 3.43, "in_the_perfect_film": "Ga at 1.83 Å (4 O), Ga at 1.89 Å (4 O), Zn at 2.02 Å (4 O)", "moved_from_there_Å": 0.47, "in_the_perfect_film_in_r²SCAN": {"C_Q_MHz": 6.16, "η": 0.2}, "C_Q_MHz": {"r²SCAN": 5.44, "LAK": 5.03, "HSE06": 5.6}, "η": {"r²SCAN": 0.31, "LAK": 0.34, "HSE06": 0.3}}, {"nucleus": "⁷¹Ga of atom 43", "is": "the most changed metal within 4 Å", "neighbours": "O at 1.89, 1.91, 1.92, 1.99 and 2.10 Å; nearest metal Zn at 2.73 Å", "from_the_defect_Å": 3.94, "in_the_perfect_film": "O at 1.85, 1.90, 1.94, 2.02 and 2.08 Å; nearest metal Zn at 2.84 Å", "moved_from_there_Å": 0.32, "in_the_perfect_film_in_r²SCAN": {"C_Q_MHz": 15.3, "η": 0.67}, "C_Q_MHz": {"r²SCAN": 24.7, "LAK": 24.8, "HSE06": 25.5}, "η": {"r²SCAN": 0.51, "LAK": 0.51, "HSE06": 0.52}}], "other_atoms_within_4_Å": {"columns": "the atom (and its neighbours), its distance from the defect in Å, C_Q in MHz in the perfect film in r²SCAN, the same here in r²SCAN, LAK and HSE06, and η here in r²SCAN", "rows": ["O 73 (Ga3, was Ga2Zn) 1.69 3.79 4.61 4.27 4.80 0.30", "Ga 7 (4 O) 1.85 15.5 -15.1 -15.1 -16.0 0.68", "O 125 (GaZn2) 1.96 -3.61 5.40 5.05 5.55 0.40", "Ga 28 (4 O) 2.03 17.2 -17.5 -17.5 -18.3 0.64", "Zn 66 (4 O) 2.05 18.8 21.9 22.2 22.4 0.13", "O 88 (Ga3, was Ga2Zn) 2.40 -5.34 4.28 4.05 4.48 0.66", "O 150 (Ga3Zn, was Ga3) 2.80 5.17 -2.73 2.54 -2.90 0.99", "O 81 (Ga2Zn2) 3.00 3.33 2.03 1.93 -2.12 0.98", "O 163 (Ga3Zn, was Ga2Zn) 3.12 4.44 -2.38 -2.28 -2.45 0.48", "Zn 63 (4 O) 3.16 -28.4 -28.0 -28.1 -29.4 0.78", "O 157 (Ga2Zn) 3.19 4.92 4.94 4.64 5.10 0.14", "O 80 (Ga2Zn) 3.26 5.17 4.76 4.46 4.94 0.30", "Ga 8 (5 O, was 4 O) 3.29 16.3 -10.9 -10.8 -11.3 0.80", "O 137 (GaZn2) 3.39 4.82 5.07 4.81 5.23 0.56", "O 130 (Ga2Zn) 3.50 5.44 4.93 4.56 5.11 0.71", "Ga 33 (5 O, was 4 O) 3.62 -13.1 12.8 12.8 13.4 0.81", "Ga 38 (4 O) 3.72 -15.6 12.6 12.8 13.1 0.90", "Ga 14 (4 O) 3.74 17.2 12.1 12.1 12.6 0.81", "Ga 29 (5 O, was 4 O) 3.75 16.2 -13.5 13.6 -14.2 1.00", "O 110 (Ga2Zn) 3.77 5.21 4.91 4.56 5.09 0.80", "Zn 59 (4 O) 3.79 -21.8 -17.5 -17.7 -18.3 0.84", "O 108 (Ga2Zn) 3.91 5.86 5.77 5.38 5.94 0.58"]}, "run_times": ["r²SCAN ground state, with core levels and field gradients, in VASP, 2 runs (167 to 168 atoms): 520 to 550 s each on 16 vCPUs (Intel Xeon).", "LAK ground state, with core levels and field gradients, in VASP (167 atoms): 761 s on 16 vCPUs (AMD EPYC).", "HSE06 ground state, with core levels and field gradients, in VASP (167 atoms): 2,486 s on 16 vCPUs (AMD EPYC)."]}